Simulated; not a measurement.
{"formula": "MnFeO(BO3)", "space_group": "Pnma", "property": "surface energy and band edges", "of": {"face": "(0 1 0)", "termination": "half a plane of MnFeO4B, with MnFeO4B at 1.58 Å beneath it as cut"}, "method": {"name": "r²SCAN+U (U = 1.7 eV on Mn and 2.5 eV on Fe) on a slab, with HSE06 for the band edges that are marked so", "program": "dft", "known_error": "Magnets with a gap are untested, and on ten faces of other crystals ionisation energies were on average 0.8 eV too low in r²SCAN and 0.4 eV off in HSE06, and up to 1.7 and 1.1 too low. No slab in those tests had a U."}, "notes": ["The slab was started in the crystal's magnetic order, and no other was tried at the face.", "The band edges are the crystal's own, and leave out the face's states in the gap.", "The moments are sizes, for each element's outermost atoms, however deep those lie. Each is within a sphere whose radius is about 0.4 of its atom's shortest bond, so a change in that bond at the face changes the value by that alone.", "The cut leaves half of one plane on each side, and a face that ends in a whole plane can have very different values.", "The cut breaks 8.9 Fe–O (2.02 to 2.14 Å) and 8.9 Mn–O (2.08 to 2.26 Å) bonds per nm², for the two new faces together.", "With a U, the d or f electrons at a face may have several states, and no other was sought.", "The slab is bare and stoichiometric. A learned potential (PET-OMat) chose its cut and starting positions, from which r²SCAN+U relaxed it, with its middle held. A reconstruction may have been missed.", "The remaining notes are on the crystal's structure and ground state.", "In our tests on oxides, the gap in r²SCAN with a U missed measured ones by 0.5 eV on average, and was about as often too wide as too narrow.", "r²SCAN+U can choose the wrong magnetic order, or give one to a crystal that really has none."], "structure": {"cell": {"a": 9.55, "b": 3.158, "c": 9.454}, "sites": [["Mn", "4c", 0.0977, 0.25, 0.1823], ["Fe", "4c", 0.116, 0.25, 0.564], ["B", "4c", 0.1733, 0.25, 0.8678], ["O", "4c", 0.0047, 0.25, 0.3842], ["O", "4c", 0.0325, 0.25, 0.8729], ["O", "4c", 0.2432, 0.25, 0.7387], ["O", "4c", 0.2495, 0.25, 0.994]], "relaxed_in": "r²SCAN+U (U = 1.7 eV on Mn and 2.5 eV on Fe)", "starting_structure": "a calculated one from the Materials Project", "slab": {"atoms": 168, "thickness_A": 18.9, "surface_cell": {"a": 9.45, "b": 9.55, "gamma": 90.0}}}, "values": {"surface_energy_J_per_m2": 0.91, "ionisation_energy_eV": 4.62, "electron_affinity_eV": 3.84, "ionisation_energy_hse06_eV": 5.12, "electron_affinity_hse06_eV": 3.59, "gap_at_face_eV": 0.3, "empty_surface_states_below_conduction_bottom_eV": 0.47, "tensile_surface_stress_averaged_over_directions_N_per_m": 1.9, "outer_atoms_move_out_from_slab_middle_A": {"Mn": -0.17, "Fe": -0.25, "B": -0.12, "O": {"least": -0.27, "greatest": 0.06}}, "moment_within_spheres_of_topmost_atoms_μB": {"Mn": 4.0, "Fe": 3.38, "O": 0.08}, "their_moment_within_spheres_in_the_crystal_μB": {"Mn": 4.13, "Fe": 3.97, "O": 0.12}}, "ground_state": {"method": "r²SCAN+U", "program": "dft", "energy_above_hull_meV_per_atom": 10, "magnetic_order": "ferrimagnetic"}, "notes_on_the_results": {"notes": ["Another cut of this face gives 0.96 J/m²."]}, "run_times": {"this_property": ["The learned potential PET-OMat, first guess at the structure, which DFT may not use (28 atoms): 9 s on 4 vCPUs (Intel Xeon).", "The learned potential PET-OMat, screening and relaxations of candidate slabs, 6 runs: from 12 s (at most 96 atoms) to 28 min (at most 200 atoms, 9 faces) on 16 vCPUs (AMD EPYC), summing to 44 min.", "r²SCAN+U relaxation in a fixed cell, 10 runs (spin-polarised, cell with vacuum): from 3.7 min (112 atoms, 6 k-points, 5 steps) to 17 min (112 atoms, 9 k-points, 7 steps) on 16 vCPUs (Intel Xeon), summing to 95 min.", "r²SCAN+U single point, 18 runs (spin-polarised): from 23 s (28 atoms, 117 k-points) to 7.7 min (168 atoms, 9 k-points, cell with vacuum) on 16 vCPUs (Intel Xeon), summing to 63 min.", "r²SCAN+U single point with band energies, 6 runs (spin-polarised): from 13 s (28 atoms, 81 k-points, bands at 1 k-point) to 19 min (168 atoms, 9 k-points, bands at 12 k-points, cell with vacuum) on 16 vCPUs (Intel Xeon), summing to 67 min.", "r²SCAN+U single point with band energies (28 atoms, 32 k-points, bands at 1 k-point, spin-polarised): 32 s on 4 vCPUs (Intel Xeon).", "HSE06 single point with band energies (28 atoms, 32 k-points, bands at 1 k-point, spin-polarised): 71 s on 16 vCPUs (AMD EPYC).", "HSE06 single point, 5 runs (112 atoms, 4 k-points, spin-polarised, cell with vacuum): 9.7 to 24 min each on 16 vCPUs (Intel Xeon), summing to 91 min.", "Together these used 96 vCPU-hours.", "These runs were for 5 cuts of its faces together."]}}